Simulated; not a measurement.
{"formula": "BaCa2MgSi2O8", "space_group": "P-3", "property": "point defect", "of": {"defect": "Al on Si's site"}, "method": {"name": "r²SCAN supercell at one k-point, searched from several starting structures in PBEsol, corrected for its size, and set against HSE06's band edges", "program": "VASP 6.6.1, with our DFT code for the band edges and the permittivity, and pydefect 0.10.1 for the correction", "known_error": "Twenty-four acceptors' levels were 0.26 eV from measured ones on average, and mostly too deep; formation energies were 0.5 eV off for Schottky and Frenkel pairs, nearly all in halides, and a like calculation of neutral oxygen vacancies was 0.8 eV off."}, "notes": ["Charges from +3 to −1 were calculated, in a supercell of 112 atoms whose images lie 10.9 Å apart. There, at one mean-value k-point, away from Γ, VASP relaxed 16 defect structures with PBEsol, and then, with r²SCAN, the best at each charge that the defect held. A relaxation stops, often at its first step in the second functional, once it is predicted to gain under 4 meV more in the first or 8 meV in the second, and that gain is counted. One that runs out of steps may have up to 50 meV left. The size correction (after Kumagai and Oba) uses a static permittivity of 10.2 to 13.8 by axis.", "The remaining notes are on the crystal's structure and ground state.", "The gap in r²SCAN is typically 20 to 30% too narrow, by our tests."], "caution": "Some of these results are doubtful; see the notes after them.", "values": {"host_band_gap_eV": 6.93, "stable_charges": [1, 0, -1], "transition_levels": [{"charges": "+1/0", "above_valence_band_eV": 0.08, "below_conduction_band_eV": 6.86}, {"charges": "0/-1", "above_valence_band_eV": 1.37, "below_conduction_band_eV": 5.56}], "formation_energy_with_fermi_level_at_valence_band_top_eV": {"+2": 1.93, "+1": 1.76, "0": 1.83, "-1": 3.2}, "formation_energy_with_fermi_level_in_mid_gap_eV": -0.26, "growth_for_these_energies": {"favours_the_defect": "most", "chemical_potentials_from_elements_at_0_K_eV": {"Al": -6.78, "Si": -7.88}, "in_equilibrium_with": ["O₂ gas at 1000 K and 1 bar", "solid Ca₂SiO₄ from the Materials Project", "solid Ba₃CaSi₂O₈ from Alexandria", "solid MgO from the Materials Project", "solid BaAl₂O₄ from the Materials Project"]}, "unpaired_electrons": {"+1": null, "0": 1, "-1": 0}, "capture_of_a_carrier": {"charge_before": 0, "captures": "electron", "zero_phonon_line_eV": 5.56, "relaxation_energy_eV": 1.58, "mean_phonon_energy_meV": 58, "huang_rhys_factor": 27.0, "classical_barrier_to_nonradiative_capture_eV": 2.52, "emission_peak_if_radiative_eV": 3.99, "emission_width_at_300_K_eV": 0.79}}, "structure": {"cell": {"a": 5.425, "c": 6.8}, "sites": [["Ba", "1a", 0, 0, 0], ["Ca", "2d", "1/3", "2/3", 0.3407], ["Mg", "1b", 0, 0, 0.5], ["Si", "2d", "1/3", "2/3", 0.7727], ["O", "2d", "1/3", "2/3", 0.0085], ["O", "6g", 0.1163, 0.3544, 0.6752]], "relaxed_in": "r²SCAN", "starting_structure": "a measured one from the Crystallography Open Database"}, "ground_state": {"method": "r²SCAN", "program": "our DFT code", "energy_above_hull_meV_per_atom": 0, "magnetic_order": "none"}, "notes_on_the_results": {"notes": ["Aligned by the mean electrostatic potential, HSE06's valence-band top lies 0.79 eV below r²SCAN's, and its conduction-band bottom 0.15 eV above r²SCAN's, whose gap is 5.99 eV with the supercell's settings. Unless it is said below, a deep level stays put while those edges move, so its depth changes by that edge's shift.", "At a charge of −1, it has 4 O at 1.71 to 1.75 Å, where Si had 4 O at 1.60 to 1.64 Å. At a charge of 0, with one unpaired electron and 89% of the atoms' spin on two O, it has 4 O at 1.73 to 1.78 Å, where Si had 4 O at 1.60 to 1.64 Å. At a charge of +1, it has 5 O at 1.71 to 1.98 Å, where Si had 4 O at 1.60 to 1.64 Å, and lies 0.8 Å off the site, and 2 O atoms have moved 0.8 to 0.9 Å off their sites, and two O have formed a bond of 1.53 Å.", "At a charge of 0 the defect can capture an electron from the conduction-band bottom, which frees 5.56 eV. The atoms then move, by 5.0 amu^½ Å in mass-weighted distance, and give 1.58 eV to phonons, so the emission peaks at 3.99 eV. Of that relaxation, 0.40 eV is the correction for the cell's size, mostly for the ions' polarisation beyond it. The motion and its forces are only those within the cell. By the forces that set off that motion, the phonons' mean energy is 58 meV, and so the Huang–Rhys factor is 27. That makes the band 0.71 eV wide at half its height in the cold, and 0.79 eV at 300 K. The two states' parabolas cross 2.5 eV up, which is the classical barrier to capture without light. Any error in HSE06's gap passes into these energies. Stiff modes rule the phonons' mean energy, so the Huang–Rhys factor is a lower bound. In our tests in GaN, this method's emission peaks were 0.15 to 0.9 eV too low.", "The spin isn't settled, since with two unpaired electrons the charge of +1 lies only about 0.11 eV higher than with none.", "O₂ is taken as no richer than at 1000 K and 1 bar, and all else is at 0 K. With the Fermi level less than 3.73 eV below the conduction-band bottom its energy is below zero, so it would form until it had pushed the Fermi level back.", "At a charge of +2, where it isn't stable, the last carriers may be the band's own, which only so small a cell holds near the defect. The level (+1/0) lies inside r²SCAN's own valence band, and would leave the gap if it moved with that edge to HSE06's. The level (+1/0) lies so near the valence-band top that the charge +1 may not be stable. By this method, the last hole at a charge of +1 is bound hardly more deeply, if at all, than one that traps itself in the perfect crystal, which gains 1.03 eV with its self-interaction avoided. So it may belong or pass to the host, and that charge may not be stable. Each charge's spin was chosen at a k-point that splits degenerate levels, and in PBEsol unless another came close there, so a higher one may be the true one. This Al has no valence electron left to give once the defect's charge is −1, so at +1 the further holes are on the host's atoms. Only the nearest neighbours are listed, so longer bonds may be left out. HSE06 often makes so wide a gap too narrow, by a few tenths of an eV or, in the widest, by over 2 eV, so levels may lie further from one edge or both than is given, and one just inside the true gap may be missed. The edges' error also passes into the formation energies of charged states, and of those with a shallow or localised carrier.", "The remaining notes are on the crystal's structure and ground state.", "Learned potentials relaxed some other structures of this formula and put them higher, and DFT didn't calculate them, so one may still be lower."]}, "run_times": {"this_property": ["Our DFT code, r²SCAN single point (14 atoms, 72 k-points): 8 s on 4 vCPUs (AMD EPYC).", "Our DFT code, HSE06 single point with band energies (14 atoms, 36 k-points, bands at 1 k-point): 34 s on 16 vCPUs (AMD EPYC).", "Our DFT code, r²SCAN single point with band energies (14 atoms, 135 k-points, bands at 4 k-points): 8 s on 4 vCPUs (AMD EPYC).", "Our DFT code, r²SCAN DFPT Γ-point phonons, permittivity and Born charges with their ground state (14 atoms, 72 k-points, further k-points of its own for the field's response): 18 s on 16 vCPUs (AMD EPYC).", "pydefect, finite-size charge corrections, 20 runs: 2 to 4 s each on 4 vCPUs (AMD EPYC), summing to 53 s.", "Its runs, timed or not, include those on the perfect crystal, and any on an element, but not those behind its hull of competing phases."]}}